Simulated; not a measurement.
{"formula": "Sr2CaZn2", "space_group": "P4/mbm", "property": "Bader charges", "method": {"name": "r²SCAN, with Bader's analysis of the density", "program": "our DFT code", "known_error": "In our tests on over 100 crystals, our DFT code's and VASP's mean charges of an element differed by 0.01 e in the median, and by about 0.3 e at most, in perchlorates, where our DFT code's match a calculation with all the electrons."}, "notes": ["A Bader charge is not an oxidation state: in a salt it's usually smaller, and in an alloy it also counts how the atoms share the space.", "Our own script averages the atoms' charges, and gives any maximum of the density on a bond between two like atoms of a non-metal or metalloid to those atoms.", "Electrons between the atoms, as in an electride, count as an atom's unless the density has a maximum there."], "values": {"mean_charges_e": {"Sr": 1.22, "Ca": 0.63, "Zn": -1.53}, "mean_basin_volumes_Å3": {"Sr": 24.5, "Ca": 30.8, "Zn": 43.4}}, "structure": {"cell": {"a": 8.282, "c": 4.854}, "sites": [["Sr", "4g", 0.1739, 0.6739, 0], ["Ca", "2b", 0, 0, 0.5], ["Zn", "4h", 0.3883, 0.8883, 0.5]], "relaxed_in": "r²SCAN", "starting_structure": "a calculated one from the Alexandria database"}, "ground_state": {"method": "r²SCAN", "program": "our DFT code", "energy_above_hull_meV_per_atom": 44, "magnetic_order": "none"}, "run_times": {"this_property": ["Our DFT code, r²SCAN single point with Bader charges (10 atoms, 252 k-points): 23 s on 4 vCPUs (AMD EPYC)."]}}